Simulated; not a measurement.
{"step": "Ru(cymene)(chd)* + O* → Ru(cyclo[C(C(CH3)2)CHCHC(CH3)CHCH])(chd)* + OH*", "covered_by": "O*, 8 in the cell, or 5.0 a nm²", "abbreviations": {"cymene": "p-cymene, C10H14", "chd": "1,3-cyclohexadiene, C6H8"}, "face": "Ru(0001)", "about": "Part of a network of reactions for the thermal atomic layer deposition of Ru on itself. The slab was cut from the crystal at rev-vdW-DF2's lattice (a = 2.711, c = 4.276 Å), and is 6.4 Å thick, with its lowest 50% of atoms held. In rev-vdW-DF2's tests of this slab with Cl, CO and an adatom, a finer k-mesh than the energies' moved an energy of adsorption by up to 0.01 eV (0.5%), a wider cell (where the site was the same) by 0.01 eV (0.6%), and more held layers by 0.07 eV (3.3%), where the percentages are of those energies' mean size.", "method": "Plane-wave PAW DFT in our DFT code. rev-vdW-DF2 made the structures and vibrations, from starts that learned potentials proposed, and r²SCAN+rVV10, optB88-vdW and RPBE are single points on those structures. optB88-vdW is close kin to rev-vdW-DF2, so their agreement shows little. RPBE has no dispersion, so it binds large fragments too weakly, to the slab and to each other. A star marks what is adsorbed. Energies are electronic, with no zero-point energy unless they say so. PET-MAD ran with D3 dispersion. The slab is Ru100, with its lowest 50 atoms held, in a cell of 1.59 nm² by 27.5 Å, with a dipole correction. Its k-mesh is 2×2 shifted for structures and 3×3 shifted for energies, which are extrapolated from a Gaussian smearing of 0.2 eV. Each energy had a search for lower electronic states. rev-vdW-DF2's also tested for a magnet, and the other methods have spin only where it found one. In a bond or a structure the slab's atoms are marked (s) and the layer's (l), and z is from the slab's highest atom under the layer alone. Atoms count as bonded within 1.22 times the sum of their covalent radii plus 0.1 Å, and hollows of different stacking aren't told apart. Wavenumbers are with the slab held still, so by the reduced mass the stretch of a bond to one of its atoms is too low, by up to about half where that atom is much the lighter. The layer is held still too, so the stretch of a heavy atom's bond to one of its light atoms can be several times too low. The layer's copies are spectators, and whatever the equation names is added to them. Every structure has that same count, which stay whole on the slab but are arranged anew, and its energy is taken against the layer alone, as its own search arranged it, which needn't be the lowest way. What is added can squeeze the spectators into the rest of a small cell, which can cost more than on a wide face at this coverage. Only a metal atom that is added, bare or in a complex, may bond to spectators, and not if one of its ligands is their like. Any other bond to one counts as another species, and so as another step. Whether such a layer would form, or last at a process's temperature, isn't tested here. Each reactant and product is at its lowest found, in a cell of its own with the whole layer. But Ru(cymene)(chd)* was sought by landing the free molecule, so a lower form may lie behind a barrier. A path may pass through such a form, and the values still count from the given one.", "the_layer_alone_in_rev-vdW-DF2": {"copies_by_their_bonds": {"O to 3 Ru": 8}}, "search": "The learned potential PET-MAD began 18 scans and 40 guesses with the bonds half made, tried tops in 64 further arrangements of the spectators, and refined the lowest. DFT tried 3 of its lowest paths, and a lower one may exist. Moves between sites, of the spectators too, are taken to be faster than the step.", "known_errors": ["Against 15 barriers of small molecules on Ru, Rh, Ir and NiAl, derived from measurements (three are those of functionals that match molecular beams, one of them RPBE), the mean absolute error was 0.41 eV (46% of the mean size) in rev-vdW-DF2, 0.50 (55%) in r²SCAN+rVV10, 0.35 (39%) in optB88-vdW and 0.16 (18%) in RPBE. On average rev-vdW-DF2 put the 7 from the gas 0.56 eV (77%) too low, the 5 splittings on the surface 0.29 eV (31%) too low and the 3 recombinations 0.28 eV (22%) too high. In rev-vdW-DF2, 29 differences between them of over 0.2 eV (0.87 on average) were 58% off, and 86% had the right sign. So rev-vdW-DF2 missed our pass mark (0.2 eV and 25%, with differences under 50% off and 85% right in sign). RPBE met it. Trends between faces are barely tested. No measured case had a halogen, a precursor or a large ligand, or was on Mo or a silicide.", "In all 26 whole reactions that were checked against tabulated enthalpies (of metal halides, carbonyls and RuO₄), all four methods put the way from the gaseous precursor to the film too far uphill, by a mean 1.6 to 1.9 eV a molecule (47% to 57% of the mean size). Their spread doesn't show this error, and how it's shared among the steps is unknown.", "That check is of clean faces. Among spectators only two values were checked, water's binding among O on Ru and CO's barrier to burning among O on Rh (with 0.44 of a layer, against the measured 0.5), and the mean absolute error was 0.18 eV (20% of the mean size) in rev-vdW-DF2, 0.33 (37%) in r²SCAN+rVV10, 0.18 (21%) in optB88-vdW and 0.27 (30%) in RPBE. These are too few for a pass.", "A lower arrangement may exist. A fragment that is no step's reactant has seldom had such a start.", "Of 161 random states and tops on covered faces, a search twice as long from another seed found one lower by over 0.1 eV for 29 (18%), by 1.12 eV at most, and only a higher one for 25. It found one for 1 of the 2 that had none.", "In 14 random cases with no spin in the narrower cells, VASP's r²SCAN+rVV10 gave the saddles' heights over their two ends within 0.008 eV of this program's on average (1.0% of their mean size), and 0.04 eV at worst."], "outcome": "The top is a saddle that was converged on DFT's forces, with a negative curvature along its mode. DFT relaxations from its two sides gave the structures before and after it. Those could stop at 0.05 eV/Å, so either may be a shelf and no true minimum.", "top_above_the_reactants_eV": {"covered": {"rev-vdW-DF2": 1.65, "r²SCAN+rVV10": 1.69, "optB88-vdW": 1.88, "RPBE": 2.52, "range": "0.87 eV, 45% of their mean size (0.23 eV without RPBE)"}, "clean": {"rev-vdW-DF2": 1.41, "r²SCAN+rVV10": 1.54, "optB88-vdW": 1.49, "RPBE": 1.62}}, "rise_of_the_top_from_the_clean_face_eV": {"rev-vdW-DF2": 1.15, "r²SCAN+rVV10": 1.26, "optB88-vdW": 1.04, "RPBE": 0.98, "range": "0.28 eV, 25% of their mean size (0.22 eV without RPBE)", "signs": "agree"}, "rates": {"about": "By transition-state theory, at kT/h over the highest in free energy of the top and the two sides, with no tunnelling, diffusion or count of equivalent paths. Where two fragments meet, a constant is per site, and is to be multiplied by both coverages. The adsorbate's atoms vibrate harmonically on a rigid slab, with imaginary modes and those under 50 cm⁻¹ raised to that, which understates the entropy of what is loosely bound. They leave out the layer's own vibrations and the entropy of its arrangements. The products apart have no energy here, so no rise to them is counted.", "°C": [200, 300, 400], "forward": {"rev-vdW-DF2_zero_point_change_to_the_top_eV": -0.19, "rev-vdW-DF2_prefactor_over_the_top_at_300_°C_per_s": "8.8e+12", "log10_rate_constant_per_s": {"rev-vdW-DF2": [-2.8, 0.1, 2.1], "r²SCAN+rVV10": [-3.1, -0.2, 1.8], "optB88-vdW": [-5.1, -1.9, 0.4], "RPBE": [-12.0, -7.5, -4.4], "range": [9.2, 7.6, 6.5], "range_without_RPBE": [2.3, 2.0, 1.7]}}}, "in_rev-vdW-DF2": {"apart": {"Ru(cymene)(chd)*": "C to 1 Ru; H to 1 Ru", "O*": "O to 3 Ru"}, "along_the_path": {"before": {"eV_against_the_top_on_the_structures_mesh": -1.0, "parting_C12–H13_Å": 1.1, "forming_H13–O40_Å": 1.98, "bonded": "C to 1 Ru (×3); O to 3 Ru"}, "top": {"eV_against_the_top_on_the_structures_mesh": 0.0, "parting_C12–H13_Å": 1.66, "forming_H13–O40_Å": 1.03, "bonded": "C to 1 Ru (×3); O to 3 Ru"}, "after": {"eV_against_the_top_on_the_structures_mesh": -0.51, "parting_C12–H13_Å": 3.72, "forming_H13–O40_Å": 0.98, "bonded": "C to 1 Ru (×5); O to 2 Ru"}}, "at_the_top": {"bonds_to_the_slab_Å": {"C6–Ru(s)": [2.26], "C9–Ru(s)": [2.29], "C22–Ru(s)": [2.27], "O40–Ru(s)": [2.11, 2.13, 2.17]}, "own_bonds_Å": {"Ru1–C6": 2.32, "C2–C6": 1.52, "Ru1–C7": 2.37, "C6–C7": 1.46, "Ru1–C9": 2.41, "C7–C9": 1.47, "Ru1–C11": 2.17, "C9–C11": 1.48, "C11–C12": 1.42, "C12–C14": 1.51, "C12–C18": 1.51, "Ru1–C22": 2.4, "C11–C22": 1.49, "Ru1–C24": 2.32, "C6–C24": 1.47, "C22–C24": 1.47, "Ru1–C26": 2.12, "Ru1–C28": 2.12, "C26–C28": 1.43, "Ru1–C30": 2.15, "C28–C30": 1.44, "C30–C32": 1.52, "C32–C35": 1.54, "Ru1–C38": 2.16, "C26–C38": 1.43, "C35–C38": 1.52}, "bader_charge_e": -0.5, "bader_charges_e": {"Ru1": 0.65, "C2": 0.02, "C6": -0.15, "C7": -0.16, "C9": -0.17, "C11": -0.08, "C12": -0.09, "C14": 0.02, "C18": 0.01, "C22": -0.16, "C24": -0.17, "C26": -0.1, "C28": -0.1, "C30": -0.1, "C32": 0.05, "C35": 0.05, "C38": -0.1, "O40": -1.03}, "work_function_eV": {"the_layer_alone": 5.69, "with_it": 4.16}, "wavenumbers_cm-1": "205i 36 47 58 64 76 84 93 108 132 134 142 167 171 184 199 204 223 244 248 275 290 292 317 329 350 369 387 397 424 442 447 464 485 518 545 553 560 606 629 662 725 778 802 804 811 818 827 840 859 863 867 878 886 915 916 933 944 967 983 988 995 1004 1012 1023 1040 1048 1090 1094 1113 1121 1153 1158 1217 1219 1240 1247 1266 1296 1300 1309 1326 1345 1356 1370 1375 1380 1395 1396 1410 1414 1420 1427 1431 1442 1448 1454 1465 2488 2895 2904 2905 2916 2930 2952 2953 2957 2971 2976 2985 2994 3006 3026 3028 3028 3031 3061 3073 3080 3082", "to_the_nearest_spectators_Å": ["H3–O(l) 2.43", "H10–O(l) 2.47", "H23–O(l) 2.51"], "structure_Å": "Ru1 0.00 0.00 4.07; C2 2.42 -1.32 2.76; H3 3.33 -0.80 2.43; H4 2.42 -1.32 3.85; H5 2.49 -2.37 2.42; C6 1.18 -0.65 2.19; C7 -0.10 -1.36 2.14; H8 -0.08 -2.45 2.30; C9 -1.40 -0.69 2.23; H10 -2.23 -1.34 2.53; C11 -1.45 0.74 2.63; C12 -2.56 1.28 3.32; H13 -3.61 1.91 2.21; C14 -2.49 2.64 3.98; H15 -3.46 3.17 3.90; H16 -1.73 3.30 3.54; H17 -2.28 2.54 5.06; C18 -3.68 0.37 3.78; H19 -3.37 -0.29 4.60; H20 -4.06 -0.27 2.97; H21 -4.53 0.97 4.14; C22 -0.24 1.51 2.23; H23 -0.18 2.57 2.51; C24 1.04 0.81 2.16; H25 1.95 1.41 2.31; C26 0.00 0.98 5.95; H27 -0.43 1.98 6.05; C28 -0.82 -0.20 6.02; H29 -1.89 -0.13 6.19; C30 -0.14 -1.42 5.68; H31 -0.77 -2.30 5.52; C32 1.25 -1.70 6.23; H33 1.16 -2.12 7.24; H34 1.72 -2.48 5.62; C35 2.11 -0.42 6.23; H36 3.06 -0.58 5.71; H37 2.38 -0.12 7.26; C38 1.36 0.74 5.58; H39 1.96 1.61 5.32; O40 -4.14 2.22 1.38; Ru(s) 1.29 -0.79 -0.07; Ru(s) -1.42 -0.78 -0.05; Ru(s) -0.07 1.55 -0.04; Ru(s) -2.83 1.58 -0.15; Ru(s) -4.10 3.85 -0.03; Ru(s) -5.48 1.52 -0.12; O(l) 5.23 0.07 1.18; O(l) -4.05 -2.32 1.18; O(l) -0.18 4.71 1.20"}}, "notes": ["Some of the clean face's values are from a cell of another width."], "run_times": ["a search for a fragment's layers with the learned potential PET-MAD (137 atoms): 3,325 s on 16 vCPUs (AMD EPYC).", "anneals by molecular dynamics, and relaxations with a learned potential, and not DFT (108 atoms): 91 s on one shared H100.", "relaxations with a learned potential, and not DFT (108 atoms): 1 s on one shared H100.", "rev-vdW-DF2 relaxation of a slab in our DFT code, 4 runs (108 atoms): 76 to 169 s each on 16 vCPUs (AMD EPYC).", "rev-vdW-DF2 single point on a slab in our DFT code, with a search for lower electronic states, 3 runs (108 atoms): 48 to 780 s each on 16 vCPUs (AMD EPYC).", "a search for a fragment's poses with the learned potential PET-MAD (139 atoms): 688 s on 16 vCPUs (AMD EPYC).", "a search for a step's saddles with the learned potential PET-MAD, 2 runs (140 to 148 atoms): 2,941 to 5,590 s each on 16 vCPUs (AMD EPYC, Intel Xeon).", "a search for a fragment's poses among spectators with the learned potential PET-MAD (147 atoms): 598 s on 16 vCPUs (Intel Xeon).", "rev-vdW-DF2 search for a saddle and its ends in our DFT code, with the learned potential PET-MAD choosing the steps (148 atoms): 4,151 s on 16 vCPUs (AMD EPYC).", "r²SCAN+rVV10 single point on a slab in our DFT code, with a search for lower electronic states, 2 runs (108 to 148 atoms): 284 to 879 s each on 16 vCPUs (AMD EPYC, Intel Xeon).", "optB88-vdW single point on a slab in our DFT code, with a search for lower electronic states, 2 runs (108 to 148 atoms): 93 to 153 s each on 16 vCPUs (AMD EPYC).", "RPBE single point on a slab in our DFT code, with a search for lower electronic states, 2 runs (108 to 148 atoms): 75 to 136 s each on 16 vCPUs (AMD EPYC).", "a run of our DFT code that needed more memory (148 atoms): 801 s on 16 vCPUs (Intel Xeon).", "rev-vdW-DF2 single point on a slab in our DFT code, with a search for lower electronic states (148 atoms): 639 s on 32 vCPUs (AMD EPYC).", "rev-vdW-DF2 force constants of an adsorbate by finite differences in our DFT code, 7 runs (148 atoms): 1,635 to 4,976 s each on 16 vCPUs (AMD EPYC, Intel Xeon)."]}